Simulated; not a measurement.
{"formula": "InGa3P4", "space_group": "P-43m", "property": "point defect", "of": {"defect": "Ga vacancy"}, "method": {"name": "HSE06 supercell at one k-point, with the atoms held where r²SCAN left them after a search in PBEsol, and corrected for its size", "program": "VASP 6.6.1, with our DFT code for the band gap and the permittivities, and pydefect 0.10.1 for the correction", "known_error": "This sort of defect wasn't checked systematically, but donors' levels deeper than 0.1 eV were 0.3 eV from measured ones on average, and anion vacancies' 0.5 eV."}, "notes": ["The remaining notes are on the crystal's structure and ground state.", "The gap in r²SCAN is typically 20 to 30% too narrow, by our tests."], "caution": "Some of these results are doubtful; see the notes after them.", "values": {"host_band_gap_eV": 2.04, "stable_charges": [3, 1, -3], "further_charges_may_be_stable": true, "transition_levels": [{"charges": "+3/+1", "above_valence_band_eV": 0.28, "below_conduction_band_eV": 1.77}, {"charges": "+1/-3", "above_valence_band_eV": 1.13, "below_conduction_band_eV": 0.92}]}, "structure": {"cell": {"a": 5.566}, "sites": [["In", "1a", 0, 0, 0], ["Ga", "3c", 0, 0.5, 0.5], ["P", "4e", 0.2602, 0.2602, 0.2602]], "relaxed_in": "r²SCAN", "starting_structure": "an ordered model of a disordered alloy, made by putting other elements into a structure from the Materials Project or the Crystallography Open Database and relaxing it with the learned potential PET-OMat"}, "ground_state": {"method": "r²SCAN", "program": "our DFT code", "energy_above_hull_meV_per_atom": 25, "magnetic_order": "none"}, "notes_on_the_results": {"notes": ["Charges from +3 to −3 were calculated, in a supercell of 48 atoms whose images lie 9.6 Å apart. There, at one mean-value k-point, away from Γ, VASP relaxed 32 defect structures with PBEsol, and then, with r²SCAN, the best at each charge that the defect held. A relaxation stops, often at its first step in the second functional, once it is predicted to gain under 4 meV more in the first or 8 meV in the second, and that gain is counted. One that runs out of steps may have up to 50 meV left. The size correction (after Kumagai and Oba) uses a static permittivity of 11.9.", "VASP then ran HSE06 on seven of the defect's structures and on the perfect cell, with the atoms held. Those are the states that were stable in r²SCAN or might become so, and the hybrid hasn't tested any other charge. The valence-band top is the perfect cell's highest level, moved by r²SCAN's step from its k-point to the true top, and the gap of 2.0 eV is HSE06's by our DFT code.", "A hybrid can put a charge's structures and spins in another order than r²SCAN does, and tends to favour bonds between anions. So any other one that r²SCAN had relaxed was to be repeated too, if by r²SCAN's differences of energy it would come within 0.2 eV of being stable in HSE06, or within 0.8 eV where it has more such bonds than r²SCAN's choice. That added two runs, at a charge of −1, but none of them changes the stable states.", "As the Fermi level rises through the gap, the defect's charge goes from +3 to +1, then −3. (+3/+1) lies 0.28 eV above the valence-band top and 1.77 eV below the conduction-band bottom. It takes more than one electron at once (negative U), and there the charge +2 lies 0.21 eV higher. (+1/−3) lies 1.13 eV above the valence-band top and 0.92 eV below the conduction-band bottom. It takes more than one electron at once (negative U), and there the charge 0 lies 0.09 eV higher, −1 lies 0.24 eV higher and −2 lies 0.04 eV higher.", "Counting from the valence-band top, the study from r²SCAN's energies, in the same gap, has (+3/+1) at 0.18 eV; (+1/−2) at 1.00 eV; (−2/−3) at 1.15 eV.", "At a charge of −3, its 4 nearest P (at first 2.38 Å away) move about 0.15 Å inwards. At a charge of +1, one P atom nearby moves 2.4 Å, into the empty site, and then has 3 P at 2.23 to 2.31 Å. At a charge of +3, one P atom nearby moves 2.4 Å, into the empty site, and then has 3 P at 2.24 to 2.29 Å.", "At a charge of −1 or above, the vacancy's holes can bond the anions around it in many ways. So further starting structures brought those anions together, or moved one towards the empty site. The most promising new structures, if any, were also relaxed in r²SCAN, and count where it finds them clearly lower. A still lower one isn't ruled out. That near the valence-band top, and at so high a charge, (+3/+1) may not lie in the gap at all, given the error of the correction for the cell's size.", "At a charge of +1 and +3 it has in effect become P on Ga's site beside a vacancy of P. No barrier to that change was calculated, so a plain vacancy may persist, with other levels. Only the nearest neighbours are listed, so longer bonds may be left out."]}, "run_times": {"this_property": ["Our DFT code, r²SCAN single point (8 atoms, 54 k-points): 6 s on 4 vCPUs (AMD EPYC).", "Our DFT code, HSE06 single point with band energies (8 atoms, 54 k-points, bands at 1 k-point): 13 s on 16 vCPUs (AMD EPYC).", "Our DFT code, r²SCAN single point with band energies (8 atoms, 108 k-points, bands at 4 k-points): 6 s on 4 vCPUs (AMD EPYC).", "Our DFT code, r²SCAN DFPT Γ-point phonons, permittivity and Born charges with their ground state (8 atoms, 5×5×5 k-mesh, 7×7×7 k-mesh for the density and further k-points of its own for the field's response): 20 s on 16 vCPUs (AMD EPYC).", "pydefect, finite-size charge corrections, 43 runs: 1 to 3 s each on 4 vCPUs, summing to 85 s.", "Its runs, timed or not, include those on the perfect crystal, and the semilocal search for the defect's structures."]}}